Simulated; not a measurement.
{"title": "The residual resistivity of Mo3Si (A15) with a long-range order of 0.89", "composition, at.%": {"Si": 25.0, "Mo": 75.0}, "the perfect crystal": "Mo3Si (A15), Pm-3n (223)", "series": ["The residual resistivity of Mo3Si (A15) as it loses its order", "The residual resistivity of silicides with a long-range order of about 0.9"], "method": "The Kubo–Greenwood formula, summed by our own script on the levels and velocities of plane-wave PAW DFT in VASP 6.6.1, in r²SCAN, PBEsol and LDA, all on structures that PBEsol relaxed at 400 eV on 2×2×2 k-points. Each method has one self-consistent run on each cell, on 8 other inequivalent k-points, at 400 eV, with a Gaussian smearing of 0.1 eV and the PBE PAW datasets Si and Mo. The runs have no spin, and no moments were tried. A periodic cell conducts perfectly by itself, so each one's conductivity, as a mean over directions, was summed with an added scattering rate η of 0.1 to 0.5 eV (a Lorentzian's half width), and fitted to 1/(ρ + aη) + cη. The result is the cells' mean ρ, and the extrapolation is our own. The atoms are at rest, so it leaves out phonons, as well as grain boundaries, surfaces, spin–orbit coupling and localisation beyond the cell.", "structures found by": "Three supercells of different shapes each had 48 Si and 144 Mo sites. In each, 4 random atoms of each element swapped places. The long-range order is 1 less the shares of each element's sites that hold the other, so that 0 is random. Each cell was shaken and relaxed on the learned potential PET-MAD, and PBEsol then relaxed its atoms and its cell. The disorder is frozen in, and wasn't annealed. We didn't calculate whether the crystal would hold so much, or would hold it in this form, so a real film may instead have other defects, clusters or a second phase.", "our tests": "We compared about 680 of our results with about 3 defects for each 100 sites, in PBEsol, with the dilute limit by another method and program, which they needn't match exactly. In hosts with ample carriers, about 530 defects with no spin gave a median of 0.99 times that limit, with four fifths between 0.78 and 1.22 times, and all between 0.3 and 2.5. Another 70 weak scatterers, whose limit is under 5 µΩ·cm, gave 0.8 to 2.3 times, and 34 that were run with spin 0.2 to 1.9. In semimetals and other hosts with few carriers, 46 gave 0.1 to 3.3 times. That leaves out the cases that we call unresolved and ten whose guests lay in another place, and no larger amount was compared. The functionals share these errors, so their spread is no bound on them.", "lab check": "This method narrowly passed its lab check on crystals. r²SCAN (or PBEsol, for three with moments) was off by a factor of 1.32 on average, where our limit for passing is 1.35, against the measured residual resistivities of 21 crystals with 2 to 26% of vacancies or solutes. It gave 0.6 to 1.3 times the measured value, but 3.5 times for one nitride whose perfect crystal is unstable. It put in the right order all ten pairs that differ only in amount, and whose measured values differ by over 20%. None had interstitials or exchanged atoms, and none was of NiAl, TiN, Ru, Mo, Rh or Ir.", "results": {"r²SCAN": {"the residual resistivity, in µΩ·cm": 67.6, "the same from each cell alone, µΩ·cm": [68.2, 66.4, 68.2], "the same from η of 0.2 to 0.6 eV, µΩ·cm": 69.7, "the same for the perfect crystal, which should give zero, µΩ·cm": 2.9, "states at the Fermi level, per eV and atom": 0.49, "the perfect crystal's states there": 0.41, "energy over the perfect crystal, eV per atom": 0.074}, "PBEsol": {"the residual resistivity, in µΩ·cm": 68.7, "the same from each cell alone, µΩ·cm": [69.6, 68.2, 68.2], "the same from η of 0.2 to 0.6 eV, µΩ·cm": 70.7, "the same for the perfect crystal, which should give zero, µΩ·cm": 3.2, "states at the Fermi level, per eV and atom": 0.52, "the perfect crystal's states there": 0.43, "energy over the perfect crystal, eV per atom": 0.071}, "LDA": {"the residual resistivity, in µΩ·cm": 68.5, "the same from each cell alone, µΩ·cm": [69.5, 68.3, 67.8], "the same from η of 0.2 to 0.6 eV, µΩ·cm": 70.5, "the same for the perfect crystal, which should give zero, µΩ·cm": 3.2, "states at the Fermi level, per eV and atom": 0.52, "the perfect crystal's states there": 0.43, "energy over the perfect crystal, eV per atom": 0.072}}, "the methods' range, as % of their mean": 2, "the relaxed cells, in PBEsol": {"density, g/cm³": 9.14, "the perfect crystal's density, g/cm³": 9.2, "swelling over the perfect crystal with as many sites, % by volume (unsure by 0.5 points or more)": 0.6, "the largest principal strain of any cell against the perfect crystal, at equal volumes, % (unsure by up to 2 points)": 0.3, "rms move of the atoms from their sites, Å": 0.04, "shortest and typical distance from an atom of the first element to the nearest of the second, Å": {"Si–Si": [2.56, 4.18], "Si–Mo": [2.36, 2.69], "Mo–Mo": [2.39, 2.42]}}, "the first cell": {"vectors, Å": [[-0.002, -9.711, -9.737], [0.005, -9.703, 9.729], [-14.578, 0.002, -0.005]], "atoms, Å": [["Si", -7.28, -12.13, 2.4], ["Si", -9.73, -14.56, -0.02], ["Si", -7.28, -7.28, -2.46], ["Si", -9.72, -9.71, -4.88], ["Si", -9.72, -9.7, -0.03], ["Si", -7.29, -16.98, -2.44], ["Si", -9.73, -9.7, 4.86], ["Si", -9.74, -4.86, -4.88], ["Si", -7.29, -12.13, -7.31], ["Si", -9.73, -4.84, -0.01], ["Si", -7.3, -12.12, -2.46], ["Si", -9.72, -14.55, -4.87], ["Si", -7.29, -16.99, 2.42], ["Si", -9.72, -9.71, -9.73], ["Si", -2.43, -12.12, 2.41], ["Si", -2.44, -7.32, -2.37], ["Si", -4.85, -9.68, -4.88], ["Si", -2.47, -6.05, -4.64], ["Si", -2.42, -7.28, 2.48], ["Si", -4.83, -9.69, -0.03], ["Si", -2.35, -8.48, 0.19], ["Si", -2.42, -7.3, 7.28], ["Si", -4.87, -9.69, 4.85], ["Si", -2.4, -2.47, -2.45], ["Si", -4.83, -14.54, 4.85], ["Si", -2.65, -10.96, 4.88], ["Si", -2.43, -2.43, 2.43], ["Si", -4.84, -4.87, 0.0], ["Si", -2.41, -12.11, -2.44], ["Si", -4.85, -14.56, -4.88], ["Si", -2.42, -16.96, 2.45], ["Si", -4.85, -0.01, 0.0], ["Si", -14.57, -14.54, 0.0], ["Si", -14.49, -12.25, 3.65], ["Si", -12.16, -7.28, -2.44], ["Si", -0.02, -9.7, -4.87], ["Si", -12.16, -7.26, 2.43], ["Si", -0.01, -9.72, 0.0], ["Si", -12.14, -16.99, -2.44], ["Si", -0.01, -9.72, 4.88], ["Si", -12.16, -12.13, 7.29], ["Si", -0.02, -4.9, -4.86], ["Si", -12.15, -2.43, 2.43], ["Si", -0.01, -4.87, 0.0], ["Si", -12.16, -12.13, -2.45], ["Si", -0.01, -14.56, -4.87], ["Si", -12.16, -7.29, -7.31], ["Si", 0.0, -0.02, -0.01], ["Mo", -9.71, -12.13, 1.19], ["Mo", -9.69, -12.14, 3.66], ["Mo", -7.27, -10.91, -0.02], ["Mo", -7.31, -13.33, -0.01], ["Mo", -6.09, -14.56, 2.44], ["Mo", -8.51, -14.56, 2.41], ["Mo", -9.73, -7.29, -3.67], ["Mo", -9.72, -7.29, -1.22], ["Mo", -7.29, -6.07, -4.87], ["Mo", -7.3, -8.5, -4.87], ["Mo", -6.09, -9.7, -2.47], ["Mo", -8.51, -9.71, -2.46], ["Mo", -7.28, -7.27, 2.42], ["Mo", -9.74, -7.26, 1.19], ["Mo", -9.74, -7.26, 3.66], ["Mo", -7.3, -6.05, -0.05], ["Mo", -7.28, -8.5, -0.05], ["Mo", -6.08, -9.72, 2.41], ["Mo", -8.52, -9.73, 2.41], ["Mo", -9.72, -7.26, 6.07], ["Mo", -9.73, -16.98, -1.23], ["Mo", -7.29, -6.05, 4.89], ["Mo", -7.29, -8.5, 4.89], ["Mo", -6.06, -9.7, 7.3], ["Mo", -8.51, -9.68, 7.3], ["Mo", -7.29, -12.13, 7.28], ["Mo", -9.76, -12.13, 6.06], ["Mo", -9.76, -2.43, -1.21], ["Mo", -7.28, -10.91, 4.82], ["Mo", -7.3, -13.36, 4.83], ["Mo", -6.08, -4.88, -2.44], ["Mo", -8.53, -4.88, -2.45], ["Mo", -9.72, -2.42, 1.21], ["Mo", -9.72, -12.12, -6.09], ["Mo", -7.28, -1.21, 0.03], ["Mo", -7.28, -3.65, 0.03], ["Mo", -6.06, -4.83, 2.44], ["Mo", -8.52, -4.82, 2.43], ["Mo", -9.73, -12.13, -3.66], ["Mo", -9.73, -12.12, -1.23], ["Mo", -7.29, -10.92, -4.89], ["Mo", -7.29, -13.34, -4.89], ["Mo", -6.08, -14.55, -2.47], ["Mo", -8.5, -14.55, -2.44], ["Mo", -9.72, -17.0, 1.2], ["Mo", -9.72, -7.29, -6.09], ["Mo", -7.32, -15.78, -0.02], ["Mo", -7.28, -18.2, -0.02], ["Mo", -6.08, -9.71, -7.3], ["Mo", -8.51, -9.71, -7.3], ["Mo", -4.85, -14.55, -0.01], ["Mo", -4.85, -12.09, 1.2], ["Mo", -4.87, -12.15, 3.63], ["Mo", -2.44, -10.84, -0.02], ["Mo", -2.4, -13.32, -0.02], ["Mo", -1.2, -14.55, 2.41], ["Mo", -3.65, -14.55, 2.44], ["Mo", -4.85, -7.26, -3.68], ["Mo", -4.87, -7.29, -1.22], ["Mo", -2.43, -8.43, -4.9], ["Mo", -1.21, -9.7, -2.46], ["Mo", -3.66, -9.7, -2.49], ["Mo", -4.82, -7.3, 1.21], ["Mo", -4.82, -7.28, 3.66], ["Mo", -2.42, -6.11, 0.0], ["Mo", -1.19, -9.67, 2.44], ["Mo", -3.65, -9.71, 2.46], ["Mo", -4.84, -7.27, 6.08], ["Mo", -4.84, -17.01, -1.24], ["Mo", -2.4, -6.08, 4.87], ["Mo", -2.38, -8.58, 4.88], ["Mo", -1.19, -9.72, 7.3], ["Mo", -3.63, -9.74, 7.27], ["Mo", -4.8, -12.14, 6.08], ["Mo", -4.83, -2.43, -1.2], ["Mo", -2.34, -13.36, 4.83], ["Mo", -1.19, -4.88, -2.42], ["Mo", -3.66, -4.86, -2.43], ["Mo", -4.84, -2.43, 1.21], ["Mo", -4.85, -12.13, -6.09], ["Mo", -2.42, -1.22, 0.0], ["Mo", -2.42, -3.65, 0.01], ["Mo", -1.21, -4.86, 2.44], ["Mo", -3.65, -4.86, 2.43], ["Mo", -4.86, -12.13, -3.67], ["Mo", -4.85, -12.09, -1.27], ["Mo", -2.43, -10.9, -4.88], ["Mo", -2.42, -13.34, -4.87], ["Mo", -1.21, -14.56, -2.43], ["Mo", -3.62, -14.55, -2.47], ["Mo", -4.86, -17.01, 1.2], ["Mo", -4.86, -7.26, -6.12], ["Mo", -2.39, -15.78, -0.01], ["Mo", -2.42, -18.2, 0.0], ["Mo", -1.21, -9.71, -7.31], ["Mo", -3.65, -9.7, -7.3], ["Mo", -12.17, -12.12, 2.46], ["Mo", -0.04, -12.1, 1.26], ["Mo", -12.16, -10.9, -0.03], ["Mo", -12.16, -13.35, -0.03], ["Mo", -10.92, -14.59, 2.41], ["Mo", -13.35, -14.6, 2.41], ["Mo", -0.02, -7.28, -3.65], ["Mo", -0.01, -7.3, -1.22], ["Mo", -12.16, -6.09, -4.88], ["Mo", -12.15, -8.5, -4.89], ["Mo", -10.94, -9.7, -2.46], ["Mo", -13.36, -9.7, -2.45], ["Mo", -0.01, -7.27, 1.22], ["Mo", -14.57, -7.27, 3.66], ["Mo", -12.15, -6.06, 0.0], ["Mo", -12.16, -8.49, -0.01], ["Mo", -10.91, -9.66, 2.42], ["Mo", -13.34, -9.65, 2.43], ["Mo", -14.57, -7.28, 6.1], ["Mo", -14.57, -16.99, -1.23], ["Mo", -12.15, -6.05, 4.86], ["Mo", -12.16, -8.48, 4.86], ["Mo", -10.91, -9.7, 7.3], ["Mo", -13.34, -9.71, 7.3], ["Mo", -14.57, -12.13, 6.06], ["Mo", -14.57, -2.44, -1.21], ["Mo", -12.16, -10.89, 4.88], ["Mo", -12.2, -13.37, 4.87], ["Mo", -10.93, -4.86, -2.44], ["Mo", -13.35, -4.86, -2.43], ["Mo", -0.01, -2.44, 1.23], ["Mo", -0.01, -12.13, -6.08], ["Mo", -12.16, -1.21, 0.0], ["Mo", -12.17, -3.64, 0.0], ["Mo", -10.93, -4.85, 2.43], ["Mo", -13.36, -4.84, 2.44], ["Mo", -14.58, -12.13, -3.66], ["Mo", -14.57, -12.12, -1.22], ["Mo", -12.16, -10.92, -4.88], ["Mo", -12.15, -13.34, -4.87], ["Mo", -10.94, -14.55, -2.45], ["Mo", -13.36, -14.56, -2.44], ["Mo", -14.57, -17.01, 1.19], ["Mo", -0.01, -7.3, -6.11], ["Mo", -12.15, -15.78, -0.01], ["Mo", -12.15, -18.21, -0.01], ["Mo", -10.94, -9.71, -7.31], ["Mo", -13.37, -9.72, -7.31]]}, "run_times": ["relaxations with the learned potential PET-MAD, and not DFT, 4 runs (192 atoms): 28 to 46 s each on 4 vCPUs (Intel Xeon).", "PBEsol relaxation, in VASP, 4 runs (192 atoms): 660 to 3,250 s each on 32 vCPUs (AMD EPYC, Intel Xeon).", "r²SCAN single point with optical matrix elements, in VASP, 6 runs (192 atoms): 1,639 to 3,804 s each on 32 vCPUs (AMD EPYC, Intel Xeon).", "PBEsol single point with optical matrix elements, in VASP, 6 runs (192 atoms): 1,193 to 1,867 s each on 32 vCPUs (AMD EPYC, Intel Xeon).", "LDA single point with optical matrix elements, in VASP, 6 runs (192 atoms): 816 to 1,983 s each on 32 vCPUs (AMD EPYC, Intel Xeon)."]}